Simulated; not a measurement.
{"series": "HfO2, in a cell of 32 formula units, as a (101) film", "what_changes": "the strain", "about": "These values are gathered from the members' own records, and the series may have further members that aren't given here. A pair of members is compared in the methods that have both. The methods disagree on it if two put it in opposite orders, each by more than any stated margin, and it's otherwise too close to tell if one is within that margin. Signs are counted likewise. A percentage is null where the mean size is within the margin. Agreement between methods doesn't show that they're right.", "quantities": [{"quantity": "the monoclinic (P2₁/c) phase's energy over that of the polar phase in the film's named orientation, in meV per formula unit", "methods_and_checks": ["DFT, from structures that the learned potential PET-MAD proposed. Each semilocal functional has its own relaxations, and any other method is a single point on those of r²SCAN+rVV10. A film is a bulk cell, strained from its own composition's stress-free polar phase. This phase takes its lowest orientation on that plane in r²SCAN+rVV10, while the polar one that it's set against isn't turned. The other methods mostly keep that orientation, which needn't be their lowest. The nearest checks against measurements follow, for r²SCAN+rVV10. The tetragonal phase's energy over the monoclinic's at 0 K, against the heats of that change in hot HfO2 and ZrO2: 28% too high on 2 values (mark 30%); the change is 98% off. This missed our marks. Whether the dopants with which one lab found a high remanent polarisation (Y, La, Sr, Ba, Nd, Sm and Er) favour polar over monoclinic HfO2, at 6.25%, more than those with a low one (Al, Ga, In, Mg, Co and Ni): 42 of 42 pairs go the right way. This met our marks. The order within either group wasn't tested. Which way HfO2's phases move with more Y, Sr, Ba, Mg or Ce, against experiment: 5 of 6 go the right way. This met our marks. The wrong one is Mg's."], "members": [{"member": "-3%", "note": "Its own record lists a doubt. The cell that is listed as the monoclinic phase is strongly distorted, and lies 34% of the way to the tetragonal phase.", "r²SCAN": -26.6, "PBEsol": -14.8, "LDA": 2.6, "HSE06": -51.6}, {"member": "-2%", "note": "Its own record lists a doubt. The cell that is listed as the monoclinic phase is strongly distorted, and lies 33% of the way to the tetragonal phase.", "r²SCAN": 6.2, "PBEsol": 19.9, "LDA": 41.7, "HSE06": -15.9}, {"member": "-1%", "note": "Its own record lists a doubt. The cell that is listed as the monoclinic phase is strongly distorted, and lies 33% of the way to the tetragonal phase.", "r²SCAN": 29.7, "PBEsol": 46.8, "LDA": 73.3, "HSE06": 10.4}, {"member": "0%", "note": "Its own record lists a doubt. The cell that is listed as the monoclinic phase is strongly distorted, and lies 29% of the way to another variant of itself.", "r²SCAN": 42.4, "PBEsol": 64.8, "LDA": 97.2, "HSE06": 25.4}, {"member": "1%", "note": "Its own record lists a doubt. The cell that is listed as the monoclinic phase is strongly distorted, and lies 34% of the way to another variant of itself. In LDA, the monoclinic phase relaxed to a structure nearer to the polar phase.", "r²SCAN": 42.7, "PBEsol": 71.4, "HSE06": 27.1}, {"member": "2%", "r²SCAN+rVV10": 19.0, "r²SCAN": 14.8, "PBEsol": 12.8, "LDA": 18.9, "HSE06": 39.4}, {"member": "3%", "r²SCAN+rVV10": -57.9, "r²SCAN": -61.6, "PBEsol": -62.1, "LDA": -58.4, "HSE06": -38.6}]}, {"quantity": "the tetragonal (P4₂/nmc) phase's energy over that of the polar phase in the film's named orientation, in meV per formula unit", "methods_and_checks": ["DFT, from structures that the learned potential PET-MAD proposed. Each semilocal functional has its own relaxations, and any other method is a single point on those of r²SCAN+rVV10. A film is a bulk cell, strained from its own composition's stress-free polar phase. This phase takes its lowest orientation on that plane in r²SCAN+rVV10, while the polar one that it's set against isn't turned. The other methods mostly keep that orientation, which needn't be their lowest. The nearest checks against measurements follow, for r²SCAN+rVV10. The tetragonal phase's energy over the monoclinic's at 0 K, against the heats of that change in hot HfO2 and ZrO2: 28% too high on 2 values (mark 30%); the change is 98% off. This missed our marks. Whether the dopants with which one lab found a high remanent polarisation (Y, La, Sr, Ba, Nd, Sm and Er) favour polar over monoclinic HfO2, at 6.25%, more than those with a low one (Al, Ga, In, Mg, Co and Ni): 42 of 42 pairs go the right way. This met our marks. The order within either group wasn't tested. Which way HfO2's phases move with more Y, Sr, Ba, Mg or Ce, against experiment: 5 of 6 go the right way. This met our marks. The wrong one is Mg's."], "members": [{"member": "-3%", "note": "No value, as the tetragonal phase relaxed to a structure nearer to the monoclinic phase."}, {"member": "-2%", "r²SCAN+rVV10": 83.3, "r²SCAN": 83.8, "PBEsol": 76.3, "LDA": 69.4, "HSE06": 74.7}, {"member": "-1%", "r²SCAN+rVV10": 85.2, "r²SCAN": 86.5, "PBEsol": 78.7, "LDA": 71.4, "HSE06": 79.5}, {"member": "0%", "r²SCAN+rVV10": 82.9, "r²SCAN": 84.2, "PBEsol": 76.8, "LDA": 70.1, "HSE06": 79.7}, {"member": "1%", "r²SCAN+rVV10": 76.1, "r²SCAN": 76.9, "PBEsol": 70.6, "LDA": 65.1, "HSE06": 75.3}, {"member": "2%", "note": "Its own record lists a doubt. The cell that is listed as tetragonal is so only on average. It has distorted with the cell's own period, and only 50% of the Hf and Zr that could have eight bonds keep them. An undistorted tetragonal phase would lie higher.", "r²SCAN+rVV10": 57.4, "r²SCAN": 55.3, "PBEsol": 50.9, "LDA": 49.9, "HSE06": 58.4}, {"member": "3%", "note": "Its own record lists a doubt. The cell that is listed as tetragonal is so only on average. It has distorted with the cell's own period, and only 25% of the Hf and Zr that could have eight bonds keep them. An undistorted tetragonal phase would lie higher.", "r²SCAN+rVV10": 27.7, "r²SCAN": 25.3, "PBEsol": 21.2, "LDA": 21.7, "HSE06": 29.6}], "agreement": {"margin": 2.0, "all methods": {"on_each_member's_sign": {"agree": 6, "disagree": 0}, "on_each_pair's_order": {"agree": 11, "disagree": 0, "too_close_to_tell": 4}}, "r²SCAN against r²SCAN+rVV10": {"on_each_member's_sign": {"agree": 6, "disagree": 0}, "on_each_pair's_order": {"agree": 13, "disagree": 0, "too_close_to_tell": 2}, "mean_difference": -0.1, "mean_absolute_difference_as_percent_of_the_mean_size": 2.0, "mean_absolute_difference_in_changes_between_members_as_percent_of_their_mean_size": 7.8}, "PBEsol against r²SCAN+rVV10": {"on_each_member's_sign": {"agree": 6, "disagree": 0}, "on_each_pair's_order": {"agree": 12, "disagree": 0, "too_close_to_tell": 3}, "mean_difference": -6.35, "mean_absolute_difference_as_percent_of_the_mean_size": 9.2, "mean_absolute_difference_in_changes_between_members_as_percent_of_their_mean_size": 2.3}, "LDA against r²SCAN+rVV10": {"on_each_member's_sign": {"agree": 6, "disagree": 0}, "on_each_pair's_order": {"agree": 12, "disagree": 0, "too_close_to_tell": 3}, "mean_difference": -10.8, "mean_absolute_difference_as_percent_of_the_mean_size": 15.8, "mean_absolute_difference_in_changes_between_members_as_percent_of_their_mean_size": 16.2}, "HSE06 against r²SCAN+rVV10": {"on_each_member's_sign": {"agree": 6, "disagree": 0}, "on_each_pair's_order": {"agree": 11, "disagree": 0, "too_close_to_tell": 4}, "mean_difference": -2.57, "mean_absolute_difference_as_percent_of_the_mean_size": 5.1, "mean_absolute_difference_in_changes_between_members_as_percent_of_their_mean_size": 20.2}}}, {"quantity": "the best-oriented polar phase's energy over that of the polar phase in the film's named orientation, in meV per formula unit", "methods_and_checks": ["DFT, from structures that the learned potential PET-MAD proposed. Each semilocal functional has its own relaxations, and any other method is a single point on those of r²SCAN+rVV10. A film is a bulk cell, strained from its own composition's stress-free polar phase. This phase takes its lowest orientation on that plane in r²SCAN+rVV10, while the polar one that it's set against isn't turned. The other methods mostly keep that orientation, which needn't be their lowest. The nearest checks against measurements follow, for r²SCAN+rVV10. The tetragonal phase's energy over the monoclinic's at 0 K, against the heats of that change in hot HfO2 and ZrO2: 28% too high on 2 values (mark 30%); the change is 98% off. This missed our marks. Whether the dopants with which one lab found a high remanent polarisation (Y, La, Sr, Ba, Nd, Sm and Er) favour polar over monoclinic HfO2, at 6.25%, more than those with a low one (Al, Ga, In, Mg, Co and Ni): 42 of 42 pairs go the right way. This met our marks. The order within either group wasn't tested. Which way HfO2's phases move with more Y, Sr, Ba, Mg or Ce, against experiment: 5 of 6 go the right way. This met our marks. The wrong one is Mg's."], "members": [{"member": "-3%", "r²SCAN+rVV10": 0.0, "r²SCAN": 0.0, "PBEsol": 0.0, "LDA": 0.0, "HSE06": 0.0}, {"member": "-2%", "r²SCAN+rVV10": 0.0, "r²SCAN": 0.0, "PBEsol": 0.0, "LDA": 0.0, "HSE06": 0.0}, {"member": "-1%", "r²SCAN+rVV10": 0.0, "r²SCAN": 0.0, "PBEsol": 0.0, "LDA": 0.0, "HSE06": 0.0}, {"member": "0%", "r²SCAN+rVV10": 0.0, "r²SCAN": 0.0, "PBEsol": 0.0, "LDA": 0.0, "HSE06": 0.0}, {"member": "1%", "r²SCAN+rVV10": -0.4, "r²SCAN": -0.4, "PBEsol": -0.2, "LDA": -0.1, "HSE06": -0.4}, {"member": "2%", "r²SCAN+rVV10": 0.0, "r²SCAN": 0.0, "PBEsol": 0.0, "LDA": 0.0, "HSE06": 0.0}, {"member": "3%", "r²SCAN+rVV10": 0.0, "r²SCAN": 0.0, "PBEsol": 0.0, "LDA": 0.0, "HSE06": 0.0}], "agreement": {"margin": 2.0, "all methods": {"on_each_member's_sign": {"agree": 0, "disagree": 0, "too_close_to_tell": 7}, "on_each_pair's_order": {"agree": 0, "disagree": 0, "too_close_to_tell": 21}}, "r²SCAN against r²SCAN+rVV10": {"on_each_member's_sign": {"agree": 0, "disagree": 0, "too_close_to_tell": 7}, "on_each_pair's_order": {"agree": 0, "disagree": 0, "too_close_to_tell": 21}, "mean_difference": 0.0, "mean_absolute_difference_as_percent_of_the_mean_size": null, "mean_absolute_difference_in_changes_between_members_as_percent_of_their_mean_size": null}, "PBEsol against r²SCAN+rVV10": {"on_each_member's_sign": {"agree": 0, "disagree": 0, "too_close_to_tell": 7}, "on_each_pair's_order": {"agree": 0, "disagree": 0, "too_close_to_tell": 21}, "mean_difference": 0.0286, "mean_absolute_difference_as_percent_of_the_mean_size": null, "mean_absolute_difference_in_changes_between_members_as_percent_of_their_mean_size": null}, "LDA against r²SCAN+rVV10": {"on_each_member's_sign": {"agree": 0, "disagree": 0, "too_close_to_tell": 7}, "on_each_pair's_order": {"agree": 0, "disagree": 0, "too_close_to_tell": 21}, "mean_difference": 0.0429, "mean_absolute_difference_as_percent_of_the_mean_size": null, "mean_absolute_difference_in_changes_between_members_as_percent_of_their_mean_size": null}, "HSE06 against r²SCAN+rVV10": {"on_each_member's_sign": {"agree": 0, "disagree": 0, "too_close_to_tell": 7}, "on_each_pair's_order": {"agree": 0, "disagree": 0, "too_close_to_tell": 21}, "mean_difference": 0.0, "mean_absolute_difference_as_percent_of_the_mean_size": null, "mean_absolute_difference_in_changes_between_members_as_percent_of_their_mean_size": null}}}, {"quantity": "the polar phase's gap, in eV", "methods_and_checks": ["DFT, from structures that the learned potential PET-MAD proposed. Each semilocal functional has its own relaxations, and any other method is a single point on those of r²SCAN+rVV10. A film is a bulk cell, strained from its own composition's stress-free polar phase. The gap counts a defect's level. The nearest checks against measurements follow. The HSE06 gap, against a film of Hf0.5Zr0.5O2: 6% too high on 1 value (mark 10%). This met our marks."], "members": [{"member": "-3%", "r²SCAN+rVV10": 4.97, "r²SCAN": 4.98, "PBEsol": 4.35, "LDA": 4.31, "HSE06": 6.13}, {"member": "-2%", "r²SCAN+rVV10": 4.99, "r²SCAN": 4.99, "PBEsol": 4.38, "LDA": 4.37, "HSE06": 6.16}, {"member": "-1%", "r²SCAN+rVV10": 4.98, "r²SCAN": 4.99, "PBEsol": 4.38, "LDA": 4.37, "HSE06": 6.15}, {"member": "0%", "r²SCAN+rVV10": 4.97, "r²SCAN": 4.98, "PBEsol": 4.38, "LDA": 4.37, "HSE06": 6.14}, {"member": "1%", "r²SCAN+rVV10": 4.93, "r²SCAN": 4.95, "PBEsol": 4.34, "LDA": 4.33, "HSE06": 6.1}, {"member": "2%", "r²SCAN+rVV10": 4.9, "r²SCAN": 4.93, "PBEsol": 4.32, "LDA": 4.29, "HSE06": 6.07}, {"member": "3%", "r²SCAN+rVV10": 4.85, "r²SCAN": 4.88, "PBEsol": 4.26, "LDA": 4.22, "HSE06": 6.02}], "agreement": {"margin": 0.03, "all methods": {"on_each_member's_sign": {"agree": 7, "disagree": 0}, "on_each_pair's_order": {"agree": 11, "disagree": 0, "too_close_to_tell": 10}}, "r²SCAN against r²SCAN+rVV10": {"on_each_member's_sign": {"agree": 7, "disagree": 0}, "on_each_pair's_order": {"agree": 12, "disagree": 0, "too_close_to_tell": 9}, "mean_difference": 0.0157, "mean_absolute_difference_as_percent_of_the_mean_size": 0.3, "mean_absolute_difference_in_changes_between_members_as_percent_of_their_mean_size": 22.6}, "PBEsol against r²SCAN+rVV10": {"on_each_member's_sign": {"agree": 7, "disagree": 0}, "on_each_pair's_order": {"agree": 12, "disagree": 0, "too_close_to_tell": 9}, "mean_difference": -0.597, "mean_absolute_difference_as_percent_of_the_mean_size": 12.1, "mean_absolute_difference_in_changes_between_members_as_percent_of_their_mean_size": 27.4}, "LDA against r²SCAN+rVV10": {"on_each_member's_sign": {"agree": 7, "disagree": 0}, "on_each_pair's_order": {"agree": 12, "disagree": 0, "too_close_to_tell": 9}, "mean_difference": -0.619, "mean_absolute_difference_as_percent_of_the_mean_size": 12.5, "mean_absolute_difference_in_changes_between_members_as_percent_of_their_mean_size": 40.3}, "HSE06 against r²SCAN+rVV10": {"on_each_member's_sign": {"agree": 7, "disagree": 0}, "on_each_pair's_order": {"agree": 13, "disagree": 0, "too_close_to_tell": 8}, "mean_difference": 1.17, "mean_absolute_difference_as_percent_of_the_mean_size": 23.6, "mean_absolute_difference_in_changes_between_members_as_percent_of_their_mean_size": 4.8}}}, {"quantity": "the barrier to uniform reversal by the tetragonal structure, in meV per formula unit", "methods_and_checks": ["DFT, from structures that the learned potential PET-MAD proposed. Each semilocal functional has its own relaxations, and any other method is a single point on those of r²SCAN+rVV10. A film is a bulk cell, strained from its own composition's stress-free polar phase. A barrier is its top over the starting state, so it leaves out the larger climb from any lower structure on the way. Barriers have no measured values. The nearest checks against measurements follow, for r²SCAN+rVV10. The steepest slope of a uniform reversal's energy against its polarisation, on the route where it's least, against the coercive fields along c of (111) HfO2 films with Ce, Y or Zr: 7.7 times as large on 5 values (mark 50%). This missed our marks. Films switch by nuclei and moving walls."], "members": [{"member": "-3%", "note": "Its own record lists a doubt. In r²SCAN the band by the tetragonal structure falls into another phase, and has its top between two forms of that, so its top (75.3 meV per formula unit) isn't counted as this route's barrier.", "PBEsol": 69.3, "LDA": 66.8, "HSE06": 64.4}, {"member": "-2%", "r²SCAN+rVV10": 86.3, "r²SCAN": 84.1, "PBEsol": 79.6, "LDA": 82.6, "HSE06": 72.9}, {"member": "-1%", "r²SCAN+rVV10": 90.7, "r²SCAN": 89.0, "PBEsol": 84.2, "LDA": 83.9, "HSE06": 83.2}, {"member": "0%", "r²SCAN+rVV10": 87.5, "r²SCAN": 86.4, "PBEsol": 81.5, "LDA": 80.8, "HSE06": 83.2}, {"member": "1%", "r²SCAN+rVV10": 79.3, "r²SCAN": 78.2, "PBEsol": 73.8, "LDA": 73.2, "HSE06": 77.5}, {"member": "2%", "r²SCAN+rVV10": 64.5, "r²SCAN": 61.3, "PBEsol": 60.5, "LDA": 62.6, "HSE06": 64.3}, {"member": "3%", "note": "Its own record lists a doubt. In LDA the band by the tetragonal structure settled on another way than in r²SCAN+rVV10, so its top (30.9 meV per formula unit) isn't counted as this route's barrier.", "r²SCAN+rVV10": 34.3, "r²SCAN": 31.4, "PBEsol": 28.1, "HSE06": 35.5}]}, {"quantity": "the barrier to uniform reversal across the cation planes, in meV per formula unit", "methods_and_checks": ["DFT, from structures that the learned potential PET-MAD proposed. Each semilocal functional has its own relaxations, and any other method is a single point on those of r²SCAN+rVV10. A film is a bulk cell, strained from its own composition's stress-free polar phase. A barrier is its top over the starting state, so it leaves out the larger climb from any lower structure on the way. Barriers have no measured values. The nearest checks against measurements follow, for r²SCAN+rVV10. The steepest slope of a uniform reversal's energy against its polarisation, on the route where it's least, against the coercive fields along c of (111) HfO2 films with Ce, Y or Zr: 7.7 times as large on 5 values (mark 50%). This missed our marks. Films switch by nuclei and moving walls."], "members": [{"member": "-3%", "r²SCAN+rVV10": 130.6, "r²SCAN": 145.8, "PBEsol": 134.8, "LDA": 128.5, "HSE06": 158.3}, {"member": "-2%", "r²SCAN+rVV10": 145.3, "r²SCAN": 160.2, "PBEsol": 149.1, "LDA": 143.7, "HSE06": 173.3}, {"member": "-1%", "r²SCAN+rVV10": 159.6, "r²SCAN": 174.0, "PBEsol": 162.7, "LDA": 158.4, "HSE06": 187.6}, {"member": "0%", "r²SCAN+rVV10": 173.2, "r²SCAN": 187.1, "PBEsol": 175.6, "LDA": 172.4, "HSE06": 201.1}, {"member": "1%", "r²SCAN+rVV10": 186.3, "r²SCAN": 199.6, "PBEsol": 187.7, "LDA": 185.7, "HSE06": 213.9}, {"member": "2%", "r²SCAN+rVV10": 199.0, "r²SCAN": 211.9, "PBEsol": 199.2, "LDA": 198.3, "HSE06": 226.1}, {"member": "3%", "r²SCAN+rVV10": 212.3, "r²SCAN": 226.0, "PBEsol": 211.3, "LDA": 210.7, "HSE06": 239.6}], "agreement": {"margin": 2.0, "all methods": {"on_each_member's_sign": {"agree": 7, "disagree": 0}, "on_each_pair's_order": {"agree": 21, "disagree": 0}}, "r²SCAN against r²SCAN+rVV10": {"on_each_member's_sign": {"agree": 7, "disagree": 0}, "on_each_pair's_order": {"agree": 21, "disagree": 0}, "mean_difference": 14.0, "mean_absolute_difference_as_percent_of_the_mean_size": 8.1, "mean_absolute_difference_in_changes_between_members_as_percent_of_their_mean_size": 2.8}, "PBEsol against r²SCAN+rVV10": {"on_each_member's_sign": {"agree": 7, "disagree": 0}, "on_each_pair's_order": {"agree": 21, "disagree": 0}, "mean_difference": 2.01, "mean_absolute_difference_as_percent_of_the_mean_size": 1.3, "mean_absolute_difference_in_changes_between_members_as_percent_of_their_mean_size": 6.5}, "LDA against r²SCAN+rVV10": {"on_each_member's_sign": {"agree": 7, "disagree": 0}, "on_each_pair's_order": {"agree": 21, "disagree": 0}, "mean_difference": -1.23, "mean_absolute_difference_as_percent_of_the_mean_size": 0.7, "mean_absolute_difference_in_changes_between_members_as_percent_of_their_mean_size": 1.9}, "HSE06 against r²SCAN+rVV10": {"on_each_member's_sign": {"agree": 7, "disagree": 0}, "on_each_pair's_order": {"agree": 21, "disagree": 0}, "mean_difference": 27.7, "mean_absolute_difference_as_percent_of_the_mean_size": 16.0, "mean_absolute_difference_in_changes_between_members_as_percent_of_their_mean_size": 1.2}}}, {"quantity": "the barrier on the lowest free path found, in meV per formula unit", "methods_and_checks": ["DFT, from structures that the learned potential PET-MAD proposed. Each semilocal functional has its own relaxations, and any other method is a single point on those of r²SCAN+rVV10. A film is a bulk cell, strained from its own composition's stress-free polar phase. A barrier is its top over the starting state, so it leaves out the larger climb from any lower structure on the way. On a free path the rows of atoms needn't reverse in step, so its barrier depends on the cell's size. The main method is r²SCAN+rVV10. The other methods have only the saddle that is highest in the main one. Barriers have no measured values. The nearest checks against measurements follow, for r²SCAN+rVV10. The steepest slope of a uniform reversal's energy against its polarisation, on the route where it's least, against the coercive fields along c of (111) HfO2 films with Ce, Y or Zr: 7.7 times as large on 5 values (mark 50%). This missed our marks. Films switch by nuclei and moving walls."], "members": [{"member": "-3%", "note": "Its rows are in step at its top. Its own record lists a doubt. In PET-MAD the free path passes through a structure 47 meV per formula unit below both polar states. The barrier that is given counts from the start, and the climb out of that structure is larger. On the free path HSE06 has only a point at the r²SCAN+rVV10 top, and is much lower there. Its own top may lie elsewhere on that path and be higher. The free path's top lies at 0.30 eV a cell in PET-MAD and 1.03 in r²SCAN+rVV10, where an atom has moved 0.09 Å from the path. So the search is a poor guide here, and it wasn't tested that this saddle still joins the two states.", "r²SCAN+rVV10": 32.2, "r²SCAN": 19.2, "PBEsol": 28.3, "LDA": 29.7, "HSE06": 5.6}, {"member": "-2%", "note": "Its rows are in step at its top. Its own record lists a doubt. On the free path HSE06 has only a point at the r²SCAN+rVV10 top, and is much lower there. Its own top may lie elsewhere on that path and be higher. The free path's top lies at 0.70 eV a cell in PET-MAD and 1.50 in r²SCAN+rVV10, where an atom has moved 0.10 Å from the path. So the search is a poor guide here, and it wasn't tested that this saddle still joins the two states.", "r²SCAN+rVV10": 46.9, "r²SCAN": 31.0, "PBEsol": 42.2, "LDA": 52.1, "HSE06": 16.2}, {"member": "-1%", "r²SCAN+rVV10": 56.6, "PBEsol": 56.0, "LDA": 55.4}, {"member": "0%", "PBEsol": 60.0, "LDA": 59.8}, {"member": "1%", "r²SCAN+rVV10": 66.0, "PBEsol": 64.1, "LDA": 64.2}, {"member": "2%", "r²SCAN+rVV10": 54.4, "r²SCAN": 54.7, "PBEsol": 50.1, "LDA": 52.7}, {"member": "3%", "note": "Its rows are in step at its top. Its own record lists a doubt. The structure found as the free path's top lies no higher than an end of its path in r²SCAN (-3.9 meV per formula unit) and PBEsol (-0.6 meV per formula unit), so it's no top there, and isn't given as a barrier. On the free path HSE06 has only a point at the r²SCAN+rVV10 top, and is much lower there. Its own top may lie elsewhere on that path and be higher. The free path's top lies at 1.29 eV a cell in PET-MAD and 0.69 in r²SCAN+rVV10, where an atom has moved 0.45 Å from the path. So the search is a poor guide here, and it wasn't tested that this saddle still joins the two states.", "LDA": 10.1, "HSE06": 14.0}]}, {"quantity": "the polarisation that reverses by the tetragonal structure, in μC/cm²", "methods_and_checks": ["DFT, from structures that the learned potential PET-MAD proposed. Each semilocal functional has its own relaxations, and any other method is a single point on those of r²SCAN+rVV10. A film is a bulk cell, strained from its own composition's stress-free polar phase. The nearest checks against measurements follow, for r²SCAN+rVV10. The polarisation by the tetragonal route, against spontaneous ones inferred from Y-doped HfO2 films: 12% off on 3 values (mark 20%). This met our marks. That polarisation, against √3 times the remanent one of (111) HfO2 films with Ce, Y or Zr: 2.1 times as large on 5 values (mark 20%); the changes are 46% off; 2 of 2 go the right way. This missed our marks. A remanent value counts only the part of a film that is polar and switches."], "members": [{"member": "-3%", "r²SCAN+rVV10": 59.7, "r²SCAN": 57.5, "PBEsol": 60.0, "LDA": 62.8}, {"member": "-2%", "r²SCAN+rVV10": 58.0, "r²SCAN": 55.9, "PBEsol": 58.3, "LDA": 60.9}, {"member": "-1%", "r²SCAN+rVV10": 56.1, "r²SCAN": 54.1, "PBEsol": 56.4, "LDA": 58.9}, {"member": "0%", "r²SCAN+rVV10": 54.0, "r²SCAN": 52.1, "PBEsol": 54.4, "LDA": 56.8}, {"member": "1%", "r²SCAN+rVV10": 51.6, "r²SCAN": 49.7, "PBEsol": 52.1, "LDA": 54.6}, {"member": "2%", "r²SCAN+rVV10": 48.7, "r²SCAN": 46.5, "PBEsol": 49.2, "LDA": 51.9}, {"member": "3%", "r²SCAN+rVV10": 44.1, "r²SCAN": 40.4, "PBEsol": 44.7, "LDA": 48.4}], "agreement": {"margin": 0.3, "all methods": {"on_each_member's_sign": {"agree": 7, "disagree": 0}, "on_each_pair's_order": {"agree": 21, "disagree": 0}}, "r²SCAN against r²SCAN+rVV10": {"on_each_member's_sign": {"agree": 7, "disagree": 0}, "on_each_pair's_order": {"agree": 21, "disagree": 0}, "mean_difference": -2.29, "mean_absolute_difference_as_percent_of_the_mean_size": 4.3, "mean_absolute_difference_in_changes_between_members_as_percent_of_their_mean_size": 8.9}, "PBEsol against r²SCAN+rVV10": {"on_each_member's_sign": {"agree": 7, "disagree": 0}, "on_each_pair's_order": {"agree": 21, "disagree": 0}, "mean_difference": 0.414, "mean_absolute_difference_as_percent_of_the_mean_size": 0.8, "mean_absolute_difference_in_changes_between_members_as_percent_of_their_mean_size": 2.1}, "LDA against r²SCAN+rVV10": {"on_each_member's_sign": {"agree": 7, "disagree": 0}, "on_each_pair's_order": {"agree": 21, "disagree": 0}, "mean_difference": 3.16, "mean_absolute_difference_as_percent_of_the_mean_size": 5.9, "mean_absolute_difference_in_changes_between_members_as_percent_of_their_mean_size": 7.9}}}, {"quantity": "the polarisation that reverses across the cation planes, in μC/cm²", "methods_and_checks": ["DFT, from structures that the learned potential PET-MAD proposed. Each semilocal functional has its own relaxations, and any other method is a single point on those of r²SCAN+rVV10. A film is a bulk cell, strained from its own composition's stress-free polar phase. The nearest checks against measurements follow, for r²SCAN+rVV10. The polarisation by the tetragonal route, against spontaneous ones inferred from Y-doped HfO2 films: 12% off on 3 values (mark 20%). This met our marks. That polarisation, against √3 times the remanent one of (111) HfO2 films with Ce, Y or Zr: 2.1 times as large on 5 values (mark 20%); the changes are 46% off; 2 of 2 go the right way. This missed our marks. A remanent value counts only the part of a film that is polar and switches."], "members": [{"member": "-3%", "r²SCAN+rVV10": 66.3, "r²SCAN": 68.0, "PBEsol": 66.1, "LDA": 65.5}, {"member": "-2%", "r²SCAN+rVV10": 66.7, "r²SCAN": 68.1, "PBEsol": 66.5, "LDA": 66.0}, {"member": "-1%", "r²SCAN+rVV10": 67.3, "r²SCAN": 68.6, "PBEsol": 67.0, "LDA": 66.6}, {"member": "0%", "r²SCAN+rVV10": 68.1, "r²SCAN": 69.3, "PBEsol": 67.7, "LDA": 67.4}, {"member": "1%", "r²SCAN+rVV10": 69.2, "r²SCAN": 70.4, "PBEsol": 68.8, "LDA": 68.4}, {"member": "2%", "r²SCAN+rVV10": 70.8, "r²SCAN": 72.4, "PBEsol": 70.4, "LDA": 69.8}, {"member": "3%", "r²SCAN+rVV10": 74.0, "r²SCAN": 76.9, "LDA": 72.3}]}]}